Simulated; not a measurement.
{"formula": "CsTl2(CO3)2", "space_group": "P-1", "property": "relaxed structure and formation energy", "method": {"name": "r²SCAN", "program": "our DFT code", "known_error": "On oxides and halides in our tests, it missed measured formation enthalpies by 0.07 eV per atom and volumes by 1% on average. Its competing phases and elements may have used any of our builds. Put on one zero, their energies agreed within 0.13 meV per atom in nine of ten, but about one magnetic run in fifty ended in another state."}, "notes": ["The values with spin–orbit coupling rest on a further run, with no atom moved. All the others leave it out. In our tests on six compounds, our DFT code and VASP differed by 0.01 eV per atom on average in the coupling's effect on the formation energy.", "The hull is built from a list of measured and predicted phases of these elements, in the same method. Most of those were relaxed by a learned potential and then loosely by DFT, which in a few left the potential's cell as it was.", "Without spin–orbit coupling, which lowers free atoms of Tl, Pb, Bi and Po, the cohesive energy is too high.", "The states at the Fermi level are averaged over about 0.1 eV.", "A label such as O1 counts that element's sites, in the structure's order.", "The formation energy is relative to bcc Cs, hcp Tl, graphite and O₂ molecules.", "Our list of phases has no other structure of this formula, so none was compared."], "values": {"formation_energy_eV_per_atom": -1.358, "energy_above_hull_meV_per_atom": 50, "cohesive_energy_eV_per_atom": 4.73, "band_gap_eV": 0.0, "states_at_fermi_level_per_eV_per_atom": 0.14, "unenhanced_sommerfeld_coefficient_mJ_per_K2_per_mol_of_atoms": 0.34, "density_g_per_cm3": 5.54, "volume_Å3_per_atom": 18.04, "magnetic_order": "none", "formation_energy_with_spin_orbit_eV_per_atom": -1.333, "band_gap_with_spin_orbit_eV": 0.0, "states_at_fermi_level_with_spin_orbit_per_eV_per_atom": 0.14, "dimensions_of_bonding": 3, "is_polar": false, "nearest_neighbours_Å": {"C–O": 1.27, "Tl–O": 2.37, "Cs–O": 3.08}, "neighbours": {"Cs": "8 O at 3.08 to 3.34 Å", "Tl": "4 O at 2.37 to 2.82 Å and 2 Tl at 3.11 and 3.14 Å [TlO₄, with angles of 81 to 161°; 1 more O at 3.18 Å]", "C": "3 O (1 at 1.27, 1 at 1.28 and 1 at 1.32 Å)", "O1": "1 C at 1.28 Å, 1 Tl at 2.48 Å (C–O–Tl 122°) and 1 Cs at 3.12 Å", "O2": "1 C at 1.32 Å, 2 Tl at 2.37 and 2.55 Å and 1 Cs at 3.20 Å", "O3": "1 C at 1.27 Å, 1 Tl at 2.82 Å and 2 Cs at 3.08 and 3.34 Å"}, "shortest_distances_of_other_pairs_Å": {"Cs–C": 3.48}, "lowest_mixture_of_other_formulas": [{"formula": "Tl2CO3", "space_group": "C2/m", "share_of_atoms": 0.409, "formation_energy_eV_per_atom": -1.226, "structure_is_from": "the Materials Project"}, {"formula": "Cs2C2O5", "space_group": "P2_1", "share_of_atoms": 0.307, "formation_energy_eV_per_atom": -1.755, "structure_is_from": "our own calculations"}, {"formula": "CsTl(CO3)2", "space_group": "C2/c", "share_of_atoms": 0.227, "formation_energy_eV_per_atom": -1.422, "structure_is_from": "Alexandria"}, {"formula": "Tl2O3", "space_group": "Ia-3", "share_of_atoms": 0.057, "formation_energy_eV_per_atom": -0.783, "structure_is_from": "the Materials Project"}], "energy_above_that_mixture_meV_per_atom": 50}, "structure": {"cell": {"a": 4.917, "b": 5.816, "c": 7.981, "alpha": 94.74, "beta": 104.88, "gamma": 113.14}, "sites": [["Cs", "1a", 0, 0, 0], ["Tl", "2i", 0.3549, 0.178, 0.5577], ["C", "2i", 0.0905, 0.5713, 0.7122], ["O", "2i", 0.1056, 0.3594, 0.7303], ["O", "2i", 0.1878, 0.431, 0.3396], ["O", "2i", 0.3275, 0.7828, 0.7455]], "relaxed_in": "r²SCAN", "before_relaxation": {"source": "a calculated one from the Alexandria database", "space_group": "P-1", "cell": {"a": 5.378, "b": 5.693, "c": 8.419, "alpha": 92.17, "beta": 108.26, "gamma": 115.82}, "sites": [["Cs", "1a", 0, 0, 0], ["Tl", "2i", 0.3636, 0.1787, 0.573], ["C", "2i", 0.1102, 0.5728, 0.7175], ["O", "2i", 0.1057, 0.3439, 0.7238], ["O", "2i", 0.1381, 0.4143, 0.3126], ["O", "2i", 0.3524, 0.788, 0.7431]]}}, "notes_on_the_results": {"notes": ["DFT reaches this structure both by itself and after a learned potential has taken the relaxation's first steps. No distortion of lower symmetry was looked for, except any that an order of spins or orbitals brings, so the crystal may be unstable against one.", "Through its 4 O, Tl shares an edge with 1 Tl, and corners with 4 C. Through its 3 O, C shares corners with 4 Tl. That count leaves out Cs.", "No moments survive from a start with parallel spins.", "Its Fermi level lies about 1.2 eV below a gap of about 2.3 eV, with 1 hole between them for every 11 atoms."]}, "run_times": {"relaxation_and_ground_state": ["The learned potential PET-MAD, first guess at the structure, which DFT may not use (11 atoms): 16 s on 4 vCPUs (Intel Xeon).", "Our DFT code, r²SCAN single point, 3 runs (11 atoms): from 11 s (96 k-points, light settings) to 39 s (60 k-points, spin-polarised) on 4 vCPUs (Intel Xeon), summing to 69 s.", "Our DFT code, r²SCAN single point, 2 runs (11 atoms): 8 s (96 k-points, spin-polarised, light settings) and 19 s (462 k-points) on 16 vCPUs (Intel Xeon).", "Our DFT code, r²SCAN relaxation, 4 runs (11 atoms): from 10 s (90 k-points, 6 steps) to 26 s (216 k-points, 9 steps) on 16 vCPUs (Intel Xeon), summing to 71 s.", "Our DFT code, r²SCAN single point with band energies (11 atoms, 280 k-points, bands at 622 k-points): 26 s on 16 vCPUs (Intel Xeon).", "Our DFT code, r²SCAN single point with density of states (11 atoms, 108 k-points, 864-point k-mesh for the density of states): 7 s on 16 vCPUs (AMD EPYC).", "Our DFT code, r²SCAN+SOC single point with density of states (11 atoms, 108 k-points, 864-point k-mesh for the density of states): 53 s on 16 vCPUs (Intel Xeon).", "Together these used 55 vCPU-minutes."]}}